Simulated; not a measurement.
{"formula": "La3BC3", "space_group": "Cmcm", "property": "optical response and colour of a metal", "method": {"name": "r²SCAN", "program": "dft", "known_error": "In our tests on 21 metals, its reflectance near 633 nm missed the measured one by 4 percentage points in the median, but by 19 to 28 in copper, TiN and AuAl₂, and in an earlier test by 38 in VN."}, "notes": ["The spectrum is that of independent particles, without local fields or spin–orbit coupling. The free electrons' damping isn't calculated, but taken as 0.1 eV. The transitions between bands are smeared by 0.1 eV, and their lifetimes, which would smooth peaks and dips, are left out.", "A reflectance is a flat surface's at normal incidence, and the colour is that of its mirror reflection in daylight. They and ε are means over polarisations. The film is free-standing and has that mean ε, and the sunlight is AM1.5G. The sphere is far smaller than the wavelength, and a value for a range is a mean over photon energy.", "r²SCAN misplaces the f levels of La, so the transitions from or to them are unreliable."], "caution": "Some of these results are doubtful; see the notes after them.", "structure": {"cell": {"a": 5.536, "b": 5.822, "c": 16.04}, "sites": [["La", "4c", 0, 0.1102, 0.25], ["La", "8f", 0, 0.3957, 0.5967], ["B", "4a", 0, 0, 0], ["C", "4c", 0, 0.6735, 0.25], ["C", "8f", 0, 0.1299, 0.0775]], "relaxed_in": "r²SCAN", "starting_structure": "a guess, made by putting other elements into another crystal's structure, and relaxing or resizing it with learned potentials"}, "values": {"unscreened_plasma_energy_of_free_electrons_eV": null, "polarisation_of_plasmon_and_onset": "none, as they are those of the mean ε", "lowest_plasmon_eV": null, "interband_onset_eV": null, "reflectance_percent": {"450 nm": 39, "550 nm": 37, "633 nm": 35, "650 nm": 36}, "permittivity_at_633_nm": {"ε1": 11, "ε2": 8.1}, "interband_ε2": {"0.5 eV": 3.3, "0.75 eV": 6.6, "1 eV": 8.3, "1.25 eV": 7.6, "1.5 eV": 8.1, "2 eV": 8.1, "3 eV": 11, "5 eV": 5.9}, "colour_CIELAB": {"L*": 67, "a*": -1, "b*": -3, "C*": 3}, "sunlight_absorbed_by_an_opaque_piece_percent": 63, "daylight_through_a_10_nm_film_percent": 37, "width_of_hyperbolic_range_eV": 0.0, "absorption_of_a_small_sphere_in_water_um2_per_um3": {"400 to 700 nm": 9.8, "700 to 1350 nm": 3.5}, "mean_interband_ε2_from_800_to_2500_nm": 7.1}, "ground_state": {"method": "r²SCAN", "program": "dft", "energy_above_hull_meV_per_atom": 37, "magnetic_order": "none"}, "notes_on_the_results": {"notes": ["In this method it is a semimetal, whose few free carriers depend on how the Fermi level is smeared. Their plasma energy comes out about 0.5 eV (0.6 along a, 0.3 along b and 0.6 along c), which is too rough to count as a value, and the plasmon gets none either.", "Up to 8 eV, the mean ε₂ of the transitions between bands has local peaks of 14 at 2.6 eV and 7.2 at 6.0 eV. It is already over 1 at 0.3 eV, the lowest energy that is looked at, so no onset is given.", "At 633 nm, depending on the polarisation, it reflects 32% along a, 33% along b and 41% along c, a contrast of 9 points.", "The absorption of a small sphere of it in water has no strong, clear peak between 0.5 and 5 eV, but rises to 50 μm² per μm³ by 5 eV. The sphere's plasmon needs ε₁ near −3.5 and a small ε₂.", "From 4.24 eV to 5.33 eV, ε₁ is negative for one polarisation and positive for another, and that is the widest of several such stretches. But to count as hyperbolic it has to be larger in size than ε₂ in both, and no such range is 0.05 eV wide. Within that stretch it comes nearest at 4.68 eV, where ε is 3.1 + 5.8i along a, 2.5 + 6.9i along b and −1.7 + 7.4i along c.", "The remaining notes are on the crystal's structure and ground state.", "The crystal's relaxation moved far from the starting structure.", "The ground state's bands, in r²SCAN, touch or overlap only slightly, and that functional can close a real gap."]}, "run_times": {"this_property": ["r²SCAN single point with independent-particle optics (14 atoms, 256 k-points, 128-point k-mesh for the optics, 196 bands, k·p interpolation between the k-points): 2.8 min on 4 vCPUs (AMD EPYC)."]}}